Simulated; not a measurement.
{"formula": "Mg2Ag3", "space_group": "C2/m", "property": "orbital make-up of the electronic states", "method": {"name": "r²SCAN, with Löwdin's projections of the states", "program": "our DFT code", "known_error": "In our tests on 61 crystals, our DFT code and VASP agreed within 0.05 eV on a centre and 1 point on a share nine times in ten, but another choice of orbitals often changes a share by 10 to 60% of itself, and typically moves a centre by 0.1 eV, or by 0.3 for an early metal's d and 0.7 for a metal's p."}, "notes": ["Our DFT code projects the states on free atoms' orbitals, made orthogonal by Löwdin's method, and our own script averages over energy, so counts and shares are approximate.", "A shell's centre is the mean energy of the middle 80% of its filled states, over all its element's atoms, and its marks are the means around their 10% and 90% points. Its count includes its share of the bonds, so a formally empty shell has one too.", "Energies are from the Fermi level, and states are counted down to −12 eV. A shell may have gaps between its marks, so its centre is a mean and needn't be a level. Weight in a distant band can pull a mark far out, and the centre too.", "Densities of states are of both spins, and are converged to about 5%, except beside narrow peaks and in dips. Those at the Fermi level are averaged over about 0.1 eV, so beside a steep edge they take in its tail."], "caution": "Some of these results are doubtful; see the notes after them.", "values": {"filled_shells": {"Ag 4d": {"electrons_per_atom": 9.9, "centre_eV": -5.19, "lower_mark_eV": -6.1, "upper_mark_eV": -4.2}}, "states_at_the_fermi_level_per_eV_per_atom": 0.26, "mean_states_per_eV_per_atom_in_ranges_from_the_fermi_level": {"−1.5 to 0 eV": 0.29, "−0.3 to 0 eV": 0.28, "0 to 0.3 eV": 0.25, "0 to 1.5 eV": 0.25}, "shares_at_the_fermi_level_percent": {"Ag 4d": 6, "the rest": 94}, "states_at_the_fermi_level_per_eV_per_atom_of_its_element": {"Ag 4d": 0.026}}, "structure": {"cell": {"a": 9.191, "b": 4.074, "c": 6.518, "beta": 133.15}, "sites": [["Mg", "4i", 0.4136, 0, 0.2053], ["Ag", "2a", 0, 0, 0], ["Ag", "4i", 0.199, 0, 0.6056]], "relaxed_in": "r²SCAN", "starting_structure": "a calculated one from the Alexandria database"}, "ground_state": {"method": "r²SCAN", "program": "our DFT code", "energy_above_hull_meV_per_atom": 22, "magnetic_order": "none"}, "notes_on_the_results": {"notes": ["Within 1.5 eV of the Fermi level the density of states, per eV and atom and averaged over about 0.1 eV, is highest (0.30) at −0.55 eV. Within 1.5 eV of the Fermi level it is lowest (0.23) at +0.45 eV.", "The rest of the states lies in shells that aren't named, such as most elements' outer s, or in no orbital, as between the atoms. At the Fermi level it is so large that the named shells are a poor description. Most metals' empty p shells aren't projected on, so their neighbours' counts and shares take in part of that weight.", "The remaining notes are on the crystal's structure and ground state.", "Another structure of this formula, one from Alexandria in space group I4/mmm, lies 10 meV per atom below the crystal."]}, "run_times": {"this_property": ["Our DFT code, r²SCAN single point with density of states (5 atoms, 10×10×10 k-mesh, 19×19×19 k-mesh for the density of states): 49 s on 16 vCPUs (Intel Xeon)."]}}